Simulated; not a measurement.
{"formula": "Eu3(SeO3)2Cl2", "space_group": "C2", "property": "relaxed structure and formation energy", "method": {"name": "r²SCAN", "program": "dft", "known_error": "On oxides and halides in our tests, it missed measured formation enthalpies by 0.07 eV per atom and volumes by 1% on average. Its competing phases and elements may have used any of our builds. Put on one zero, their energies agreed within 0.13 meV per atom in nine of ten, but about one magnetic run in fifty ended in another state."}, "notes": ["A learned potential took the relaxation's first steps, and DFT finished it. No distortion of lower symmetry was looked for, except any that an order of spins or orbitals brings, so the crystal may be unstable against one.", "The hull is built from a list of measured and predicted phases of these elements, in the same method. Most of those were relaxed by a learned potential and then loosely by DFT, which in a few left the potential's cell as it was.", "A label such as Eu1 counts that element's sites, in the structure's order.", "Our list of phases has no other structure of this formula, so none was compared.", "r²SCAN can make the volume of a compound of divalent Eu 5% too small.", "r²SCAN can choose the wrong magnetic order, or give one to a crystal that really has none."], "caution": "Some of these results are doubtful; see the notes after them.", "values": {"formation_energy_eV_per_atom": -2.197, "energy_above_hull_meV_per_atom": 54, "cohesive_energy_eV_per_atom": 4.6, "band_gap_eV": 0.52, "gap_is_direct": false, "least_direct_gap_eV": 0.54, "density_g_per_cm3": 5.43, "volume_Å3_per_atom": 18.36, "magnetic_order": "ferromagnetic", "kind_of_order_is_decided_in_this_method": false, "net_moment_μB_per_formula_unit": 21.0, "dimensions_of_bonding": 3, "is_polar": true, "nearest_neighbours_Å": {"Se–O": 1.68, "Eu–O": 2.47, "Eu–Cl": 3.01}, "neighbours": {"Eu1": "6 O (2 at 2.56, 2 at 2.57 and 2 at 2.68 Å) and 2 Cl at 3.08 Å", "Eu2": "5 O at 2.47 to 2.70 Å and 3 Cl (1 at 3.01, 1 at 3.02 and 1 at 3.13 Å)", "Se": "3 O (1 at 1.68, 1 at 1.72 and 1 at 1.73 Å) [SeO₃ trigonal pyramid]", "Cl": "4 Eu at 3.01 to 3.13 Å", "O1": "1 Se at 1.68 Å and 2 Eu at 2.47 and 2.68 Å", "O2 and O3": "1 Se at 1.72 to 1.73 Å and 3 Eu at 2.48 to 2.70 Å"}, "shortest_distances_of_other_pairs_Å": {"Eu–Se": 3.4, "Eu–Eu": 3.91}, "lowest_mixture_of_other_formulas": [{"formula": "Eu5O4(SeO3)2Cl3", "space_group": "C2/m", "share_of_atoms": 0.855, "formation_energy_eV_per_atom": -2.419, "structure_is_by_analogy": true}, {"formula": "Eu(SeO3)Cl", "space_group": "Pnma", "share_of_atoms": 0.068, "formation_energy_eV_per_atom": -1.919, "structure_is_from": "the Materials Project"}, {"formula": "Se", "share_of_atoms": 0.057}, {"formula": "Eu2Cl5", "space_group": "C2/c", "share_of_atoms": 0.02, "formation_energy_eV_per_atom": -2.617, "structure_is_by_analogy": true}], "energy_above_that_mixture_meV_per_atom": 54}, "structure": {"cell": {"a": 13.138, "b": 5.539, "c": 6.598, "beta": 96.22}, "sites": [["Eu", "2a", 0, 0, 0], ["Eu", "4c", 0.213, 0.5462, 0.2158], ["Se", "4c", 0.0953, 0.545, 0.7314], ["Cl", "4c", 0.1597, 0.0578, 0.3751], ["O", "4c", 0.0268, 0.5983, 0.227], ["O", "4c", 0.1312, 0.3008, 0.8838], ["O", "4c", 0.1533, 0.7692, 0.8871]], "relaxed_in": "r²SCAN", "before_relaxation": {"source": "a guess, made by putting other elements into another crystal's structure, and relaxing or resizing it with learned potentials", "space_group": "C2", "cell": {"a": 13.045, "b": 5.517, "c": 6.676, "beta": 97.21}, "sites": [["Eu", "2a", 0, 0, 0], ["Eu", "4c", 0.215, 0.5483, 0.2087], ["Se", "4c", 0.0914, 0.5442, 0.7299], ["Cl", "4c", 0.1631, 0.0613, 0.3754], ["O", "4c", 0.031, 0.5969, 0.2213], ["O", "4c", 0.131, 0.3004, 0.8836], ["O", "4c", 0.1517, 0.7709, 0.8851]]}}, "notes_on_the_results": {"notes": ["Through its 2 Cl and 6 O, Eu1 shares faces with 2 Eu, edges with 4 Eu and 2 Se, and corners with 2 Eu and 2 Se. Through its 3 Cl and 5 O, Eu2 shares a face with 1 Eu, edges with 6 Eu and 1 Se, and corners with 3 Eu and 3 Se. Through its 3 O, Se shares edges with 2 Eu, and corners with 4 Eu.", "The formation energy is relative to distorted bcc Eu (antiferromagnetic in r²SCAN), trigonal Se, Cl₂ molecules and O₂ molecules.", "The relaxed crystal is itself among the listed phases, one built by analogy with a form of Sr₃Se₂Cl₂O₆.", "Going by its formulas, the lowest mixture of competing phases holds more trivalent Eu than the crystal does. r²SCAN binds that ion too weakly, and so puts the crystal too low against that mixture.", "The magnetic order is undecided, since the lowest states are too close to rank with confidence.", "The gap depends on the order: in r²SCAN and on the same k-points, another state, with opposed spins and no net moment, has a gap that is 0.07 eV wider.", "The band gap is indirect, from the zone-boundary point k = (1, 0, −0.5) to a point near k = (1, 0.3, −0.5). Both edges of the gap belong to the majority spin. The least direct gap within one spin lies at a point near k = (1, 0.29, −0.5). r²SCAN puts europium's filled 4f states too high, so the real gap may be much wider than r²SCAN's. Here k is in the reciprocal axes of the conventional cell."]}, "run_times": {"relaxation_and_ground_state": ["The learned potential PET-OMat, first guess at the structure, which DFT may not use (13 atoms): 8 s on 4 vCPUs (Intel Xeon).", "r²SCAN single point (13 atoms, 48 k-points, spin-polarised): 37 s on 4 vCPUs (Intel Xeon).", "r²SCAN single point, 19 runs (spin-polarised): from 11 s (13 atoms, 120 k-points, light settings) to 2.0 min (52 atoms, 80 k-points) on 16 vCPUs, summing to 13 min.", "r²SCAN relaxation (13 atoms, 100 k-points, spin-polarised, 8 steps): 70 s on 16 vCPUs (Intel Xeon).", "r²SCAN single point with band energies, 3 runs (13 atoms, 320 k-points, spin-polarised): from 56 s (bands at 34 k-points) to 69 s (bands at 30 k-points) on 16 vCPUs (Intel Xeon), summing to 3.2 min.", "Together these used 4.8 vCPU-hours."]}}